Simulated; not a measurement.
{"formula": "FeTe2", "space_group": "Pnnm", "property": "an insulator's quasiparticle gap, as photoemission measures it", "method": {"name": "G₀W₀, starting from the crystal as relaxed in r²SCAN", "program": "dft", "settings": {"start": "HSE06"}, "as_run": ["G₀W₀ from HSE06, by the DFT code, on the structure that r²SCAN relaxed in the DFT code, with the screening's full dependence on frequency and without spin–orbit coupling or phonons."], "by_quantity": ["band gap, least direct gap: G₀W₀ from HSE06"], "in_general": "One step of many-body perturbation theory corrects a starting functional's band edges for screened exchange and correlation. Excitons, phonons and spin–orbit coupling, which usually lower absorption edges, are left out. Started from r²SCAN it averaged 0.1 eV above 24 simple solids' measured gaps, and started from HSE06 0.3, scattering by 0.2. From r²SCAN, shallow filled d levels left gaps too narrow, by 1.4 eV in CuCl and 0.5 in ZnO, probably partly because our basis is incomplete. The DFT code calculates the quasiparticle levels. Our own scripts extrapolate them in plane waves and k-points, interpolate the corrections onto the crystal's denser bands, and for heavy atoms may estimate spin–orbit coupling from its effect in r²SCAN."}, "notes": ["G₀W₀ from HSE06, by the DFT code, on the structure that r²SCAN relaxed in the DFT code, with the screening's full dependence on frequency and without spin–orbit coupling or phonons."], "caution": "Some of these results are doubtful; see the notes after them.", "structure": {"cell": {"a": 5.246, "b": 6.246, "c": 3.88}, "sites": [["Fe", "2a", 0, 0, 0], ["Te", "4g", 0.2241, 0.363, 0]], "relaxed_in": "r²SCAN", "starting_structure": "a calculated one from the Materials Project"}, "values": {"band_gap_by_G₀W₀_from_HSE06_in_eV": 1.23, "least_direct_gap_by_G₀W₀_from_HSE06_in_eV": 1.5, "excess_of_the_least_direct_gap_over_the_band_gap_by_G₀W₀_from_HSE06_in_eV": 0.27}, "notes_on_the_results": {"notes": ["Band gap by G₀W₀: 1.23 eV, indirect, from a point near k = (0.28, 0, 0) to the zone-boundary point k = (0, 0.5, 0). The least direct gap is 1.50 eV, at a point near k = (0, 0.25, 0). In r²SCAN the conduction-band bottom lies elsewhere, at the zone-boundary point k = (0, 0.5, 0.5). G₀W₀ puts the band there 0.23 eV above its own bottom. Here k is in the reciprocal axes of the conventional cell.", "In HSE06, G₀W₀'s two edge states lie 1.13 eV apart. With bare exact exchange in place of HSE06's exchange and correlation they would lie 5.9 eV apart, so screening takes back 4.7 eV. The quasiparticles' weights Z are 0.80 at the top and 0.77 at the bottom.", "Convergence: 128 k-points, with the screening and the empty bands cut off at 100 eV, give an unconverged 1.36 eV. Extrapolating the mesh, from 64 and 128 points, changes that by 0.00 eV. Extrapolating the basis, by runs with harder PAW files and cutoffs of up to 260 eV on a coarser mesh, and by a remainder that is fitted to higher cutoffs in small cells, changes it by −0.13 eV. An edge lies between the mesh's points, where the correction is interpolated. The numerical error is about ±0.08 eV, mostly from carrying the basis's effect from the coarser mesh to the edge states.", "If the gap lies between d levels of Fe, it is among the least sure in GW, and two starts can differ by over 0.5 eV. Spin–orbit coupling narrows r²SCAN's gap by 0.03 eV."], "on_the_method": {"caveats": ["An edge lies between the mesh's points, where the correction is interpolated. The numerical error is about ±0.08 eV, mostly from carrying the basis's effect from the coarser mesh to the edge states."], "uncertainty_of_the_calculation": {"band gap": "0.08 eV"}}}, "run_times": {"this_calculation": ["G₀W₀@HSE06 quasiparticle energies with their ground state, 5 runs (6 atoms): from 14 s (4 k-points, 660 bands, 165 eV screening cutoff) to 68 s (128 k-points, 337 bands, 100 eV screening cutoff) on 16 vCPUs, summing to 2.5 min.", "G₀W₀@HSE06 quasiparticle energies with their ground state (6 atoms, 4 k-points, 337 bands, 100 eV screening cutoff): 14 s on 4 vCPUs (Intel Xeon).", "r²SCAN single point with band energies, 2 runs (6 atoms, 200 k-points): 7 s (bands at 34 k-points) and 8 s (bands at 3 k-points) on 4 vCPUs (Intel Xeon).", "r²SCAN+SOC single point with band energies (6 atoms, 120 k-points, with a search for the band edges over many further k-points): 7 s on 16 vCPUs (Intel Xeon).", "Together these used 44 vCPU-minutes."]}}